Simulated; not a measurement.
{"formula": "Fr2LiAmCl6", "space_group": "Fm-3m", "property": "magnetic ground state among collinear orders", "method": {"name": "r²SCAN+rVV10", "program": "dft", "known_error": "On compounds of Ce, Yb and the actinides in our tests, it told rightly whether a magnet has a net moment or is an antiferromagnet in 29 of 41, and gave moments to 30 of 43 that have no magnetic order."}, "notes": ["The moments are spins alone, and a site's is that within a sphere whose radius is about 0.4 of its atom's shortest bond.", "A partly filled 5f shell has several states in r²SCAN, and a calculation can end in one that is up to 0.1 eV per atom above the lowest, with another gap and another ranking of the magnetic orders. In our tests against measurement, r²SCAN bound trivalent americium too weakly, by about 0.8 eV for each Am atom, and tetravalent by 0.4. So it can make americium divalent where it really isn't.", "The moments on americium are the spins alone, without the orbital moment. In trivalent americium, the usual kind, the orbital moment cancels the spin, so americium may really have no moment."], "caution": "Some of these results are doubtful; see the notes after them.", "values": {"magnetic_order": "ferromagnetic", "kind_of_order_is_decided_in_this_method": false, "net_moment_μB_per_formula_unit": 6.0, "magnetisation_T": 0.24, "site_moments_μB": {"Am": 5.72}, "list_of_orders": null}, "structure": {"cell": {"a": 10.566}, "sites": [["Fr", "8c", 0.25, 0.25, 0.25], ["Li", "4a", 0, 0, 0], ["Am", "4b", 0.5, 0.5, 0.5], ["Cl", "24e", 0.2445, 0, 0]], "relaxed_in": "r²SCAN+rVV10", "starting_structure": "a guess, made by putting other elements into another crystal's structure, with its cell estimated from like compounds, by learned potentials and a fit to DFT's volumes"}, "ground_state": {"method": "r²SCAN+rVV10", "program": "dft", "energy_above_hull_meV_per_atom": null}, "notes_on_the_results": {"notes": ["The magnetic order is undecided, since the lowest states are too close to rank with confidence. One of them has opposed spins and no net moment, and the values are for another. The spins lie 7.4 Å or more apart and hardly couple, so they would be paramagnetic at all but the lowest temperatures.", "This is the lowest state found from four collinear starts. With the full k-points, and relaxed only where that promised a gain, the best other state lies 0.3 meV per Am higher. In the rougher runs, an opposed order has a gap in r²SCAN+rVV10 that is 0.11 eV wider than parallel spins'.", "An order of the f orbitals strains the crystal by up to 0.8% and shifts atoms by up to 0.02 Å, which is averaged out in the structure that is given.", "r²SCAN puts the filled 5f levels of americium too high and the empty ones too low, so the real gap may be much wider than r²SCAN's, as it was by 1.5 to 2 eV in our tests of three dioxides. Spin–orbit coupling, which is left out, splits the 5f bands of americium, and may change the band gap markedly.", "The f electrons can settle in several states here, and a plain start needn't reach the lowest. So after a first relaxation and search of the magnetic orders, the DFT code searched for it, on coarse settings and with no symmetry imposed. The r²SCAN+rVV10 structure and order were then found again, starting from that search's orbitals, which have less symmetry than the structure that is given, as the final ones may. A lower state may still exist, as in a larger cell. The starts and orders that this record tells of are the second search's. Each search of the orbitals was also tried with a negligible U, of 10⁻⁶ eV, which can change where it ends. The crystal isn't compared with competing phases, since their orbitals weren't searched in that way. The ground state wasn't run with spin–orbit coupling."]}}